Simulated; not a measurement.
{"formula": "CrCoNi6", "space_group": "Amm2", "property": "magnetic moments under pressure", "method": {"name": "r²SCAN, from cells of slightly less and more volume with the shape and atoms relaxed, at 0 K", "program": "dft", "known_error": "In our tests of r²SCAN on three strongly magnetic metals, the net moment's fall with pressure was within 12% of the measured one in two of them, but three times too small in YFe₂, and in 29 crystals whose d ln m/d ln V was 1 or more, another meta-GGA found no magnetic order in half, and typically differed by a factor of two in the rest."}, "notes": ["The remaining notes are on the crystal's structure and ground state.", "r²SCAN puts the magnetic metals Cr, Fe and Co too low in energy beside many of their compounds, so one that has been made can seem unstable, most of all where that element is among its competing phases.", "r²SCAN can give a metal moments that are too large, or that the real one lacks, and can choose the wrong order."], "structure": {"cell": {"a": 3.508, "b": 7.069, "c": 6.961}, "sites": [["Cr", "2a", 0, 0, 0], ["Co", "2b", 0.5, 0, 0.2536], ["Ni", "2a", 0, 0, 0.499], ["Ni", "2b", 0.5, 0, 0.7487], ["Ni", "4d", 0, 0.2492, 0.2499], ["Ni", "4e", 0.5, 0.252, 1.0001]], "relaxed_in": "r²SCAN", "starting_structure": "a calculated one from the Alexandria database"}, "values": {"log_moment_slope_with_log_volume": 1.38, "hydrostatic_bulk_modulus_GPa": 198}, "ground_state": {"method": "r²SCAN", "program": "dft", "energy_above_hull_meV_per_atom": 51, "magnetic_order": "ferrimagnetic"}, "notes_on_the_results": {"notes": ["With 2% less and more volume (steps of 0.02 in ln V), and the shape and atoms relaxed, in the same magnetic order, the pressure changes by +4.15 and −3.76 GPa, which is a bulk modulus of 198 GPa. Each 1% of volume changes a by 0.39%, b by 0.32% and c by 0.29%.", "The integral of the spin density's size, which is 1.07 μB per atom, changes by −2.81% when squeezed and by +2.71% when stretched, so d ln m/d ln V is 1.38. The net moment changes by −0.008 and +0.008 μB per formula unit."]}, "run_times": {"this_property": ["r²SCAN relaxation in a fixed cell, 8 runs (8 atoms, 1,008 k-points, spin-polarised): from 86 s (2 steps) to 5.8 min (3 steps) on 16 vCPUs, summing to 31 min."]}}